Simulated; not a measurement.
{"formula": "Yb2Zn3Ge3", "space_group": "C2/m", "property": "surface energy and work function", "of": {"face": "(1 0 0)", "termination": "YbZn, with Zn at 0.18 Å beneath it as cut"}, "method": {"name": "r²SCAN on a slab", "program": "dft", "known_error": "In our r²SCAN tests, work functions were 0.2 eV too low on average and up to 0.7 (37 faces of 16 crystals), and five elements' mean surface energies within 21% of measurement; compounds' are untested."}, "notes": ["The surface stress is rough: in our test on one face of a metal, it went from 0.8 to 1.9 N/m with the mesh and the thickness.", "The slab is bare and stoichiometric. A learned potential (PET-OMat) chose its cut and starting positions, from which r²SCAN relaxed it, with its middle held. A reconstruction may have been missed, and no other thickness was tried.", "The values leave out spin–orbit coupling.", "The remaining notes are on the crystal's structure and ground state.", "r²SCAN binds trivalent Yb too weakly, by about 0.6 eV for each Yb atom beyond its usual error, and divalent YbCl₂ by 0.4, in our tests against measurement. It also puts Yb's filled 4f levels too high, which narrows the gap of a compound of divalent Yb or closes it."], "caution": "The crystal's structure or ground state is in some doubt; see the notes after the results.", "values": {"surface_energy_J_per_m2": 0.98, "work_function_eV": 4.05, "tensile_surface_stress_averaged_over_directions_N_per_m": 1.0, "outer_atoms_move_out_from_slab_middle_A": {"Zn": -0.38, "Yb": 0.02}}, "structure": {"cell": {"a": 15.644, "b": 4.259, "c": 11.404, "beta": 126.16}, "sites": [["Yb", "4i", 0.0666, 0, 0.4119], ["Yb", "4i", 0.2374, 0, 0.8316], ["Zn", "4i", 0.0774, 0, 0.1419], ["Zn", "4i", 0.2665, 0, 0.4], ["Zn", "4i", 0.4395, 0, 0.1719], ["Ge", "4i", 0.1205, 0, 0.9641], ["Ge", "4i", 0.3463, 0, 0.6793], ["Ge", "4i", 0.4146, 0, 0.3753]], "relaxed_in": "r²SCAN", "starting_structure": "a calculated one from the Materials Project", "slab": {"atoms": 32, "thickness_A": 12.6, "surface_cell": {"a": 4.26, "b": 11.4, "gamma": 90.0}}}, "ground_state": {"method": "r²SCAN", "program": "dft", "energy_above_hull_meV_per_atom": 0, "magnetic_order": "none"}, "notes_on_the_results": {"notes": ["The cut breaks 12.4 Yb–Ge (3.03 to 3.48 Å), 8.2 Yb–Zn (3.09 Å), 8.2 Zn–Ge (2.58 to 2.72 Å), 2.1 Ge–Ge (2.50 Å), 2.1 Yb–Yb (3.65 Å) and 2.1 Zn–Zn (2.66 Å) bonds per nm², besides 8.2 Zn–Zn (3.19 Å) contacts, for the two new faces together.", "The remaining notes are on the crystal's structure and ground state.", "Spin–orbit coupling takes the ground state's density of states at the Fermi level from 0.55 to 2.03 per eV per atom. So large a change may come from a sharp peak, and is then unreliable."]}, "run_times": {"this_property": ["The learned potential PET-OMat, first guess at the structure, which DFT may not use (16 atoms): 14 s on 4 vCPUs (Intel Xeon).", "The learned potential PET-OMat, screening and relaxations of candidate slabs, 3 runs (at most 112 atoms): from 53 s (1 face) to 5.4 min (14 faces) on 16 vCPUs, summing to 7.2 min.", "r²SCAN relaxation in a fixed cell, 3 runs (cell with vacuum): from 77 s (32 atoms, 36 k-points, 5 steps) to 3.2 min (32 atoms, 45 k-points, 7 steps) on 16 vCPUs (Intel Xeon), summing to 7.5 min.", "r²SCAN single point, 6 runs: from 62 s (32 atoms, 65 k-points, cell with vacuum) to 3.2 min (80 atoms, 25 k-points, cell with vacuum) on 16 vCPUs (Intel Xeon), summing to 13 min.", "Together these used 7.4 vCPU-hours.", "These runs were for 3 cuts of its faces together."]}}